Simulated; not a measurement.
{"formula": "Y6Zn23C", "space_group": "Fm-3m", "property": "relaxed structure and formation energy", "method": {"name": "r²SCAN", "program": "dft", "known_error": "On alloys and other crystals with few anions or none in our tests, it missed measured formation enthalpies by 0.05 eV per atom and volumes by 1.5% on average. Its competing phases and elements may have used any of our builds. Put on one zero, their energies agreed within 0.13 meV per atom in nine of ten, but about one magnetic run in fifty ended in another state."}, "notes": ["A learned potential took the relaxation's first steps, and DFT finished it. No distortion of lower symmetry was looked for, except any that an order of spins or orbitals brings, so the crystal may be unstable against one.", "The hull is built from a list of measured and predicted phases of these elements, in the same method. Most of those were relaxed by a learned potential and then loosely by DFT, which in a few left the potential's cell as it was.", "In our tests the cohesive energies of 22 transition metals missed by 0.4 eV per atom on average, and a compound carries its elements' errors in proportion.", "The states at the Fermi level are averaged over about 0.1 eV.", "A label such as Zn1 counts that element's sites, in the structure's order.", "The formation energy is relative to hcp Y (ferromagnetic in r²SCAN, unlike the real metal; the moments lower that metal by about 40 meV per Y atom), hcp Zn and graphite.", "Our list of phases has no other structure of this formula, so none was compared."], "structure": {"cell": {"a": 12.544}, "sites": [["Y", "24e", 0.3027, 0, 0], ["Zn", "4a", 0, 0, 0], ["Zn", "24d", 0, 0.25, 0.25], ["Zn", "32f", 0.1229, 0.1229, 0.1229], ["Zn", "32f", 0.3266, 0.3266, 0.3266], ["C", "4b", 0.5, 0.5, 0.5]], "relaxed_in": "r²SCAN", "before_relaxation": {"source": "a guess, made by putting other elements into another crystal's structure, and relaxing or resizing it with learned potentials", "space_group": "Fm-3m", "cell": {"a": 12.538}, "sites": [["Y", "24e", 0.3011, 0, 0], ["Zn", "4a", 0, 0, 0], ["Zn", "24d", 0, 0.25, 0.25], ["Zn", "32f", 0.1226, 0.1226, 0.1226], ["Zn", "32f", 0.3265, 0.3265, 0.3265], ["C", "4b", 0.5, 0.5, 0.5]]}}, "values": {"formation_energy_eV_per_atom": -0.39, "energy_above_hull_meV_per_atom": 0, "cohesive_energy_eV_per_atom": 2.6, "band_gap_eV": 0.0, "states_at_fermi_level_per_eV_per_atom": 0.34, "unenhanced_sommerfeld_coefficient_mJ_per_K2_per_mol_of_atoms": 0.8, "density_g_per_cm3": 6.9, "volume_Å3_per_atom": 16.45, "magnetic_order": "none", "dimensions_of_bonding": 3, "is_polar": false, "nearest_neighbours_Å": {"Y–C": 2.47, "Zn–Zn": 2.56}, "neighbours": {"Y": "1 C at 2.47 Å, 12 Zn (4 at 3.09, 4 at 3.14 and 4 at 3.20 Å) and 4 Y at 3.50 Å", "Zn1": "8 Zn at 2.67 Å [cube]", "Zn2": "8 Zn (4 at 2.56 and 4 at 2.73 Å) and 4 Y at 3.20 Å [icosahedron]", "Zn3": "10 Zn (7 at 2.67 to 2.73 and 3 at 3.08 Å) and 3 Y at 3.14 Å", "Zn4": "9 Zn (3 at 2.56, 3 at 2.71 and 3 at 2.72 Å) and 3 Y at 3.09 Å [icosahedron]", "C": "6 Y at 2.47 Å [CY₆ octahedron]"}, "lowest_mixture_of_other_formulas": [{"formula": "Y3Zn11", "space_group": "Immm", "share_of_atoms": 0.483, "formation_energy_eV_per_atom": -0.381, "structure_is_from": "the Materials Project"}, {"formula": "YZn5", "space_group": "P6/mmm", "share_of_atoms": 0.464, "formation_energy_eV_per_atom": -0.345, "structure_is_from": "the Materials Project"}, {"formula": "Y4C7", "space_group": "P2_1/c", "share_of_atoms": 0.052, "formation_energy_eV_per_atom": -0.451, "structure_is_from": "the Materials Project"}], "energy_above_that_mixture_meV_per_atom": -23}, "notes_on_the_results": {"notes": ["The relaxed crystal is itself among the listed phases, one built by analogy with a form of Gd₆Mg₂₃C.", "No lower state came from starting with parallel spins."]}, "run_times": {"relaxation_and_ground_state": ["The learned potential PET-MAD, first guess at the structure, which DFT may not use (30 atoms): 8 s on 4 vCPUs (AMD EPYC).", "r²SCAN single point, 2 runs (30 atoms): 26 s (4×4×4 k-mesh, light settings) and 39 s (3×3×3 k-mesh, spin-polarised) on 4 vCPUs (Intel Xeon).", "r²SCAN single point, 3 runs (30 atoms): from 11 s (4×4×4 k-mesh, spin-polarised, light settings) to 25 s (6×6×6 k-mesh) on 16 vCPUs (Intel Xeon), summing to 54 s.", "r²SCAN relaxation (30 atoms, 5×5×5 k-mesh, 4 steps): 8 s on 16 vCPUs (AMD EPYC).", "r²SCAN single point with band energies (30 atoms, 5×5×5 k-mesh, bands at 32 k-points): 28 s on 16 vCPUs (Intel Xeon).", "Together these used 29 vCPU-minutes."]}}